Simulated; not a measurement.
{"formula": "Zr3SnO8", "space_group": "I-42m", "property": "electronic permittivity and Born charges", "method": {"name": "HSE06 perturbation theory, with the ions held, on the structure from r²SCAN", "program": "dft", "known_error": "In our tests of HSE06 on 19 crystals without moments, the electronic permittivity was typically 2% from the measured one, and at worst 35% too low."}, "notes": ["The indices and the reflectance, at normal incidence, hold well below the gap and above the vibrations, and the polarisability is by Clausius and Mossotti's relation. A single permittivity is a mean over directions, and the single index and the reflectance follow from the mean electronic permittivity. The principal indices are listed lowest first, and the birefringence is their spread.", "Tensors have x along a and y in the plane of a and b, and a Born tensor is that of the atom at its site's listed position, with a row for each direction of the field. An element's sites are numbered in the structure's order.", "The structure's stability wasn't tested in HSE06.", "The values leave out spin–orbit coupling.", "The remaining notes are on the crystal's structure and ground state.", "The gap in r²SCAN is typically 20 to 30% too narrow, by our tests."], "caution": "The crystal's structure or ground state is in some doubt; see the notes after the results.", "values": {"electronic_permittivity": 4.62, "refractive_index": 2.15, "principal_refractive_indices": [2.088, 2.181, 2.181], "birefringence": 0.093, "reflectance_below_the_gap": 0.133, "electronic_polarisability_Å3_per_formula_unit": 17.9, "electronic_permittivity_tensor": [[4.76, 0, 0], [0, 4.76, 0], [0, 0, 4.36]], "born_charges_e": [{"site": "Zr1", "mean": 5.33, "tensor": [[5.32, 0, 0], [0, 5.32, 0], [0, 0, 5.34]]}, {"site": "Zr2", "mean": 5.36, "tensor": [[5.7, 0.06, 0], [-0.06, 5.7, 0], [0, 0, 4.68]]}, {"site": "Sn", "mean": 4.27, "tensor": [[4.35, 0, 0], [0, 4.35, 0], [0, 0, 4.11]]}, {"site": "O1", "mean": -2.69, "tensor": [[-2.81, 0.82, -0.34], [0.82, -2.81, -0.34], [-0.28, -0.28, -2.44]]}, {"site": "O2", "mean": -2.39, "tensor": [[-2.45, -0.39, -0.14], [-0.39, -2.45, -0.14], [-0.09, -0.09, -2.26]]}]}, "structure": {"cell": {"a": 5.094, "c": 10.541}, "sites": [["Zr", "2a", 0, 0, 0], ["Zr", "4d", 0, 0.5, 0.25], ["Sn", "2b", 0, 0, 0.5], ["O", "8i", 0.2197, 0.2197, 0.1557], ["O", "8i", 0.2358, 0.2358, 0.4041]], "relaxed_in": "r²SCAN", "starting_structure": "a calculated one from the Alexandria database"}, "ground_state": {"method": "r²SCAN", "program": "dft", "energy_above_hull_meV_per_atom": 54, "magnetic_order": "none"}, "notes_on_the_results": {"notes": ["The remaining notes are on the crystal's structure and ground state.", "In a separate calculation of its elastic constants at 0 K, a strain lowered the structure's energy, so it came out mechanically unstable. These values are for it undistorted."]}, "run_times": {"this_property": ["HSE06 single point (12 atoms, 16 k-points): 9 s on 16 vCPUs (AMD EPYC).", "HSE06 DFPT permittivity and Born charges with their ground state (12 atoms, 16 k-points, further k-points of its own for the field's response): 23 s on 16 vCPUs (AMD EPYC).", "Together these used 8.5 vCPU-minutes."]}}